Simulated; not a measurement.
{"formula": "InBr", "space_group": "Cmcm", "property": "relaxed structure and ground state", "method": {"name": "LDA", "program": "dft", "in_general": "The crystal is relaxed with density functional theory in a plane-wave PAW code, using LDA, the local density approximation, with spin. DFT starts from a learned potential's guess (PET-MAD or PET-OMat) where that lies near the starting structure, and from the starting structure too where the guess goes far. A few collinear magnetic orders are tried wherever a moment survives, and the relaxation keeps the starting symmetry unless such an order lowers it. All this is at 0 K, for perfectly ordered crystals, without zero-point energy, spin–orbit coupling, a Hubbard U or long-range dispersion forces.", "caveats": ["Its PAW files were made for PBE, and in tests two programs' LDA formation energies typically differed by 0.01 eV per atom, and by 0.02 in oxides."]}, "values": {"volume_Å3_per_atom": 28.6, "density_g_per_cm3": 5.65, "formation_energy_eV_per_atom": -0.612, "band_gap_eV": 0.41, "least_direct_gap_eV": 0.77, "magnetic_order": "none"}, "structure": {"cell": {"a": 4.396, "b": 11.812, "c": 4.407}, "sites": [["In", "4c", 0, 0.1019, 0.25], ["Br", "4c", 0, 0.3517, 0.25]], "relaxed_in": "LDA", "starting_structure": "a measured one from the Crystallography Open Database", "before_relaxation": {"space_group": "Cmcm", "cell": {"a": 4.46, "b": 12.39, "c": 4.73}, "sites": [["In", "4c", 0, 0.114, 0.25], ["Br", "4c", 0, 0.34, 0.25]]}}, "measured": ["Measured at an unlisted temperature: a = 4.460 Å, b = 12.390 Å and c = 4.730 Å (Wyckoff, Crystal Structures, volume 1, 1963; COD 9008982). The relaxed volume is 12.4% smaller. In the measured cell, the relaxed fractional coordinates put every atom within 0.15 Å of its measured place."], "notes_on_the_results": {"notes": ["Relaxed InBr: space group Cmcm, 4 atoms in the primitive cell, 28.60 Å³ per atom, 5.65 g/cm³", "Neighbours: In has 5 Br (1 at 2.95 and 4 at 3.16 Å) and 2 In at 3.26 Å [2 more Br at 3.68 Å]. Br has 5 In (1 at 2.95 and 4 at 3.16 Å).", "The strongest bonds, judged by their lengths, began as separate groups or atoms and now form a three-dimensional network. A bond that joins them, In–In, has shortened from 3.68 to 3.26 Å.", "Formation energy: −0.612 eV per atom, from tetragonal In (space group I4/mmm) and solid Br₂ (space group Cmce).", "Magnetism: no moments survive from a start with parallel spins.", "Band gap (LDA): 0.41 eV, indirect, from a point near k = (0.55, 0, 0) to a point near k = (0, 1, 0.32). The least direct gap is 0.77 eV, at a point near k = (0, 1, 0.32). Here k is in the reciprocal axes of the conventional cell."]}, "run_times": {"this_calculation": ["LDA single point (4 atoms, 72 k-points, spin-polarised): 3 s on 4 vCPUs (AMD EPYC).", "LDA relaxation, 2 runs (4 atoms): 25 s (160 k-points, 10 steps) and 29 s (420 k-points, 7 steps) on 4 vCPUs (Intel Xeon).", "LDA single point with band energies, 2 runs (4 atoms, 200 k-points): 3 s (bands at 15 k-points) and 8 s (bands at 188 k-points) on 4 vCPUs.", "Together these used 4.5 vCPU-minutes."]}}